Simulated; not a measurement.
{"formula": "FrMg4P3", "space_group": "P4/mmm", "property": "electric field gradients and quadrupole couplings", "method": {"name": "r²SCAN+rVV10", "program": "dft", "known_error": "In our tests on 74 crystals, 83 quadrupole couplings of various elements lay typically 10% from the measured ones, and within 25% four times in five, though small ones can be far off."}, "notes": ["The gradients are for atoms at rest. Vzz is the tensor's principal value of largest size. A coupling is the size of eQVzz/h, for the isotope's tabulated quadrupole moment Q (Stone, IAEA, INDC(NDS)-0833, 2021). A site's number counts its element's sites in the structure's order.", "We haven't compared a gradient at Fr with measurement, so the known error doesn't cover it.", "The values leave out spin–orbit coupling.", "The remaining notes are on the crystal's structure and ground state.", "Nearly all the compounds of Fr from which the hull is built are copies of like elements' compounds, so a missing competing phase is likelier than usual.", "The gap in r²SCAN+rVV10 is typically 20 to 30% too narrow, by our tests."], "values": {"sites": {"Fr": {"Vzz_1e21_V_per_m2": -4.43, "asymmetry": 0.0}, "Mg": {"Vzz_1e21_V_per_m2": -2.37, "asymmetry": 0.22, "Vzz_axis": "at right angles to c", "isotope": "25Mg", "quadrupole_coupling_size_MHz": 11.4, "highest_NQR_line_MHz": 3.39}, "P1": {"Vzz_1e21_V_per_m2": -0.024, "asymmetry": 0.0}, "P2": {"Vzz_1e21_V_per_m2": -0.51, "asymmetry": 0.0}}}, "structure": {"cell": {"a": 4.366, "c": 10.581}, "sites": [["Fr", "1a", 0, 0, 0], ["Mg", "4i", 0, 0.5, 0.3467], ["P", "1b", 0, 0, 0.5], ["P", "2h", 0.5, 0.5, 0.2288]], "relaxed_in": "r²SCAN+rVV10", "starting_structure": "a guess, made by putting other elements into another crystal's structure, with its cell estimated from like compounds, by learned potentials and a fit to DFT's volumes"}, "ground_state": {"method": "r²SCAN+rVV10", "program": "dft", "energy_above_hull_meV_per_atom": 0, "magnetic_order": "none"}, "run_times": {"this_property": ["r²SCAN+rVV10 single point with electric field gradients (8 atoms, 196 k-points): 13 s on 4 vCPUs (Intel Xeon)."]}}